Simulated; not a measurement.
{"formula": "TcSO6F", "space_group": "P2_1/c", "property": "orbital make-up of the electronic states", "method": {"name": "r²SCAN+rVV10, with Löwdin's projections of the states", "program": "our DFT code", "known_error": "In our tests on 61 crystals, our DFT code and VASP agreed within 0.05 eV on a centre and 1 point on a share nine times in ten, but another choice of orbitals often changes a share by 10 to 60% of itself, and typically moves a centre by 0.1 eV, or by 0.3 for an early metal's d and 0.7 for a metal's p."}, "notes": ["Our DFT code projects the states on free atoms' orbitals, made orthogonal by Löwdin's method, and our own script averages over energy, so counts and shares are approximate.", "A shell's centre is the mean energy of the middle 80% of its filled states, over all its element's atoms, and its marks are the means around their 10% and 90% points. Its count includes its share of the bonds, so a formally empty shell has one too.", "What a shell has below the lowest energy that is counted, as in the 2s bands of N, O and F, is left out, so its count can be short.", "Energies are from the valence-band top, and states are counted down to −12 eV. A shell may have gaps between its marks, so its centre is a mean and needn't be a level. Weight in a distant band can pull a mark far out, and the centre too.", "The shares of the highest filled and the lowest empty state are means over any states that are degenerate with them. Those within 0.3 eV can differ, since a flatter band nearby can outweigh that state.", "The rest of the states lies in shells that aren't named, such as most elements' outer s, or in no orbital, as between the atoms. Most metals' empty p shells aren't projected on, so their neighbours' counts and shares take in part of that weight.", "The remaining notes are on the crystal's structure and ground state.", "The gap in r²SCAN+rVV10 is typically 20 to 30% too narrow, by our tests."], "structure": {"cell": {"a": 6.812, "b": 7.949, "c": 8.811, "beta": 97.99}, "sites": [["Tc", "4e", 0.2358, 0.1567, 0.1562], ["S", "4e", 0.4023, 0.7315, 0.5634], ["O", "4e", 0.0615, 0.1026, 0.2633], ["O", "4e", 0.1392, 0.1177, 0.974], ["O", "4e", 0.2531, 0.1337, 0.6681], ["O", "4e", 0.3377, 0.6129, 0.6713], ["O", "4e", 0.4626, 0.141, 0.3647], ["O", "4e", 0.4611, 0.6564, 0.427], ["F", "4e", 0.2148, 0.668, 0.0014]], "relaxed_in": "r²SCAN+rVV10", "starting_structure": "a calculated one from the Materials Project"}, "values": {"filled_shells": {"Tc 4d": {"electrons_per_atom": 4.2, "centre_eV": -4.04, "lower_mark_eV": -5.6, "upper_mark_eV": -2.9}, "S 3p": {"electrons_per_atom": 1.2, "centre_eV": -6.6, "lower_mark_eV": -8.3, "upper_mark_eV": -3.1}, "O 2p": {"electrons_per_atom": 4.6, "centre_eV": -2.44, "lower_mark_eV": -6.2, "upper_mark_eV": -0.3}, "F 2p": {"electrons_per_atom": 5.4, "centre_eV": -5.06, "lower_mark_eV": -8.9, "upper_mark_eV": -2.5}}, "shares_within_0.3_eV_of_the_valence_band_top_percent": {"O 2p": 98, "the rest": 1}, "shares_within_0.3_eV_of_the_conduction_band_bottom_percent": {"Tc 4d": 50, "O 2p": 43, "S 3p": 1, "the rest": 5}, "shares_of_the_highest_filled_state_percent": {"O 2p": 98, "the rest": 1}, "shares_of_the_lowest_empty_state_percent": {"Tc 4d": 51, "O 2p": 43, "S 3p": 1, "the rest": 5}}, "ground_state": {"method": "r²SCAN+rVV10", "program": "our DFT code", "energy_above_hull_meV_per_atom": 0, "magnetic_order": "none"}, "run_times": {"this_property": ["Our DFT code, r²SCAN+rVV10 single point with density of states (36 atoms, 48 k-points, 441-point k-mesh for the density of states): 86 s on 16 vCPUs (AMD EPYC)."]}}